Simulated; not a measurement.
{"formula": "Zr4FeCu3", "space_group": "P4/mmm", "property": "magnetic moments under pressure", "method": {"name": "r²SCAN, from cells of slightly less and more volume with the shape and atoms relaxed, at 0 K", "program": "dft", "known_error": "In our tests of r²SCAN on three strongly magnetic metals, the net moment's fall with pressure was within 12% of the measured one in two of them, but three times too small in YFe₂, and in 29 crystals whose d ln m/d ln V was 1 or more, another meta-GGA found no magnetic order in half, and typically differed by a factor of two in the rest."}, "notes": ["The remaining notes are on the crystal's structure and ground state.", "r²SCAN puts the magnetic metals Cr, Fe and Co too low in energy beside many of their compounds, so one that has been made can seem unstable, most of all where that element is among its competing phases.", "r²SCAN can give a metal moments that are too large, or that the real one lacks, and can choose the wrong order."], "structure": {"cell": {"a": 3.251, "c": 12.996}, "sites": [["Zr", "2g", 0, 0, 0.1196], ["Zr", "2g", 0, 0, 0.3736], ["Fe", "1c", 0.5, 0.5, 0], ["Cu", "1d", 0.5, 0.5, 0.5], ["Cu", "2h", 0.5, 0.5, 0.2458]], "relaxed_in": "r²SCAN", "starting_structure": "a calculated one from the Alexandria database"}, "values": {"log_moment_slope_with_log_volume": 1.72, "hydrostatic_bulk_modulus_GPa": 123}, "ground_state": {"method": "r²SCAN", "program": "dft", "energy_above_hull_meV_per_atom": 57, "magnetic_order": "ferrimagnetic"}, "notes_on_the_results": {"notes": ["With 2% less and more volume (steps of 0.02 in ln V), and the shape and atoms relaxed, in the same magnetic order, the pressure changes by +2.56 and −2.35 GPa, which is a bulk modulus of 123 GPa. Each 1% of volume changes a by 0.34% and c by 0.33%.", "The integral of the spin density's size, which is 0.62 μB per atom, changes by −3.45% when squeezed and by +3.42% when stretched, so d ln m/d ln V is 1.72. The net moment changes by −0.010 and 0.000 μB per formula unit."]}, "run_times": {"this_property": ["r²SCAN relaxation in a fixed cell, 5 runs (8 atoms, 676 k-points, spin-polarised): from 16 s (1 step) to 53 s (3 steps) on 16 vCPUs, summing to 2.8 min."]}}